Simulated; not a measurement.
{"property": "core-level binding energies and their shifts (XPS)", "surface": "hydroxylated monoclinic HfO₂(-111), with 2.3 terminal OH and 2.3 bridging OH per nm²", "species": "iPrOH (isopropanol), adsorbed whole. Its O is bonded to 1 Hf of the surface. It donates 1 hydrogen bond.", "structure_from": "r²SCAN+rVV10 in our DFT code relaxed it, after a search with a learned potential. It's the lowest structure found in which the adsorbate stays whole, and its reactions, which may lead lower, weren't searched for. In that functional it lies at -1.53 eV from the clean slab and the free adsorbate.", "series": ["Core levels after adsorption of water and the alcohols, ROH, on hydroxylated monoclinic HfO₂(-111), with 2.3 terminal OH and 2.3 bridging OH per nm², changing the group R", "Core levels after adsorption of iPrOH on hydroxylated crystalline oxides, changing the oxide", "Core levels after adsorption of iPrOH on hydroxylated HfO₂, changing its form and face", "Core levels after adsorption of iPrOH on the metals, nitrides and oxides that meet in selective deposition, changing the surface", "Core levels after adsorption of iPrOH on monoclinic HfO₂(-111), changing how the surface is ended"], "slab": "The slab was cut from the bulk crystal, with 3 trilayers, of which the lowest is held. Water was split on it, at places that were sought with the learned potential PET-MAD and ranked in r²SCAN+rVV10. Its back has the same ending, which is held too. Here its cell has 20 H, 79 O, 36 Hf and 3 C in all, on 1.31 nm², which makes 0.76 of the added species per nm². A terminal OH can lean over to bridge two Hf at almost no change of energy, so an adsorbate can move it. On the like face of ZrO₂ every OH is bridging.", "definition": "A binding energy is the energy that takes one electron out of that atom's core shell, with the other electrons relaxed and the nuclei held, as in the main line of an X-ray photoelectron spectrum (XPS). It counts from the clean face's vacuum level, with the substrate's own lines held where they are on the clean face, as spectra are aligned in practice. A measured spectrum counts from the sample's Fermi level, and so lies several eV lower, so it's the distances between the lines here, the substrate's included, that compare with one. A shift is this line less the other, so that a positive one is a higher binding energy. Its initial-state part is the change in the depth of the shell's Kohn–Sham level without a hole, and its final-state part is the rest, which is negative where the hole is better screened. Satellites, multiplets and vibrations are left out.", "method": "Plane-wave PAW DFT in VASP 6.6.1, in r²SCAN, HSE06 and PBEsol, all on that one structure, with a cutoff of 450 eV, real-space projectors, Gaussian smearing of 0.05 eV, the Γ point, and the Coulomb kernel cut off across the vacuum. The PAW files are H, O, Hf_sv_GW and C. Each energy is the difference of two self-consistent total energies, with and without the hole (ΔSCF). The hole is spherical and has no spin, and the rest of the core is frozen. The runs have no spin. The electron leaves the slab. Our own classical correction turns the thin slab, with a hole in every cell, into a thick solid with one hole. It treats the hole as a charge in a layered dielectric (after Komsa and Pasquarello, Phys. Rev. Lett. 110, 095505, 2013), whose permittivity is the slab's own answer to a field in r²SCAN. With a hole the bands' fillings are held, with few or no empty bands, so VASP's warnings of too few bands and of their order are expected. The energy is minimised until a step gains under 3 meV, or for at most 16 steps (twice, if those still gain over 30), in PBEsol from the ground state's orbitals, and then in each other functional from the last one's. That aims at the state which grows out of the ground state, though where the hole pulls an empty level down, electrons can drift into it. Charges are Bader's, from critic2, and count the hole's own. They're only a rough guide to a shift, since a hole makes its atom's basin swell, and the border between two atoms of one element moves easily. So a species' gain of Bader electrons overstates what the hole draws from the slab, most of all where its atom is bonded to the surface. A bond here is a distance within about 0.4 Å of the sum of two covalent radii.", "scale": "The calculation gives only differences, so each functional is made to match one measured line of each element, which no shift depends on: O 1s at 539.9 eV in H2O gas (as given by Ozaki et al., 2016); C 1s at 290.84 eV in CH4 gas (as given by Wang and Chong, 2025); Hf 4f7/2 at 14.2 eV from the Fermi level in hafnium (as given by the X-Ray Data Booklet), with HSE06 made to match r²SCAN on HfCl4 gas instead. ", "known_errors": "Our lab check was on OH, water and small molecules on oxides, half of them on TiO₂. r²SCAN missed 14 measured shifts between two lines of one element in one sample by 0.30 eV on average, or 11% of their mean size (HSE06 by 0.31 eV and PBEsol by 0.29 eV), and by 1.1 at most, and had the right sign in 14 of the 14 of 0.2 eV or more. It missed 4 distances between lines of unlike elements by 0.34 eV on average, or 0.16% (HSE06 by 0.26 eV and PBEsol by 0.53 eV), and by 0.5 at most. That met our own marks. It had no case like this one, with such a species on this sort of substrate, so these values' errors may be larger. A transition metal's own line in a compound is less sure: r²SCAN missed 6 measured shifts of Ti, Cr, Fe and Co between gases by 0.45 eV on average, or 18% (HSE06 by 0.30 eV). The scale of Hf is set in a metallic crystal, and carries over to other materials less well. On such scales r²SCAN's binding energies of gases were off from measurements by -0.1 to +0.1 eV for Sn, -1.2 to -0.3 eV for Ti, -1.1 to -0.3 eV for Cr, +0.3 to +0.4 eV for Fe and +0.2 to +0.9 eV for Co (at most 0.3%), and no other element was tested. A distance between such a line and another element's has that error too, and shifts between like compounds should be surer. On the molecules by which we chose the PAW files, r²SCAN's shifts differed on average from those of all-electron PySCF, whose whole core relaxes, by 0.03 eV for O (2%; 8 molecules; 0.05 eV in the final-state part alone), 0.05 eV for C (1%; 10 molecules; 0.03 eV in the final-state part alone) and 0.04 eV for Hf (2%; 3 molecules; 0.25 eV in the final-state part alone). In tests on a few insulators and semiconductors, a line moved by 0.03 eV on average and 0.16 at most with the holes twice as far apart, at the same coverage (21 holes, in PBEsol); by 0.03 eV on average and 0.10 at most with a thicker slab (9 holes, in PBEsol); by 0.01 eV on average and 0.08 at most with a finer k-mesh (15 holes, in PBEsol); by 0.03 eV on average and 0.13 at most with a cutoff of 600 eV and exact projectors (9 holes, in r²SCAN). Between our thin slabs of one compound, the distance of the substrate's own lines from each other varies by up to about 0.4 eV (0.7 in SrTiO₃). No shift of a surface species from a free molecule was checked against measurements, and such a one also has the error of the face's vacuum level. The lines are for this coverage, and include the field of the species in the other cells. In three PBEsol tests outside metals, a quarter of the coverage moved a line by 0.14 to 0.37 eV, or 14 to 27% of the species' change to the vacuum level. A line also depends on its structure: bonds 0.02 Å shorter moved one molecule's Hf 4f by 0.22 eV.", "substrate": {"about": "Its own lines are of a hole on one atom near the clean slab's middle, which is only 5 Å under its outermost atoms, moved by their initial-state shifts to the mean of that element's atoms there.", "binding_energy_eV": {"Hf 4f7/2": {"r²SCAN": 21.33, "HSE06": 21.31, "PBEsol": 20.97}, "O 1s": {"r²SCAN": 535.2, "HSE06": 535.2, "PBEsol": 535.35}}, "standard_deviation_of_those_atoms'_levels_in_r²SCAN_eV": {"Hf": 0.05, "O": 0.21}, "electronic_permittivity_in_the_slab's_middle_in_r²SCAN": 4.4, "change_of_the_vacuum_level_from_the_clean_face's_in_r²SCAN_eV": -0.47}, "lines": [{"line": "O 1s", "atom": "O1", "which_is": "O in iPrOH, bonded to H and C, and to Hf of the surface", "atoms_like_it_with_itself": 1, "bond_lengths_ang": {"H": [1.01], "C": [1.45], "surface Hf": [2.26]}, "hydrogen_bonds": ["donated to O, 1.63 Å from the H"], "height_over_the_clean_face's_outermost_heavy_atom_ang": 0.4, "binding_energy_eV": {"r²SCAN": 537.62, "HSE06": 537.63, "PBEsol": 537.63}, "shifts": [{"from": "the substrate's own line", "eV": {"r²SCAN": 2.42, "HSE06": 2.44, "PBEsol": 2.29}, "initial-state_part_in_r²SCAN_eV": 1.13, "final-state_part_in_r²SCAN_eV": 1.29}, {"from": "free iPrOH's O bonded to H and C", "eV": {"r²SCAN": -0.87, "HSE06": -0.86, "PBEsol": -0.93}, "initial-state_part_in_r²SCAN_eV": 1.02, "final-state_part_in_r²SCAN_eV": -1.89}], "in_r²SCAN": {"bader_charge_without_and_with_the_hole_e": [-1.26, -0.77], "species'_gain_of_bader_electrons_with_the_hole": 0.18, "correction_for_the_hole's_images_already_included_eV": 2.65}}, {"line": "C 1s", "atom": "C2", "which_is": "C in iPrOH, bonded to H, O and 2 C", "atoms_like_it_with_itself": 1, "bond_lengths_ang": {"H": [1.09], "O": [1.45], "C": [1.51, 1.52]}, "height_over_the_clean_face's_outermost_heavy_atom_ang": 1.4, "binding_energy_eV": {"r²SCAN": 291.67, "HSE06": 291.75, "PBEsol": 291.65}, "shifts": [{"from": "free iPrOH's C bonded to H, O and 2 C", "eV": {"r²SCAN": -0.58, "HSE06": -0.55, "PBEsol": -0.66}, "initial-state_part_in_r²SCAN_eV": 0.7, "final-state_part_in_r²SCAN_eV": -1.28}], "in_r²SCAN": {"bader_charge_without_and_with_the_hole_e": [0.51, -0.6], "species'_gain_of_bader_electrons_with_the_hole": 0.13, "correction_for_the_hole's_images_already_included_eV": 2.8}}, {"line": "C 1s", "atom": "C3", "which_is": "C in iPrOH, bonded to 3 H and C", "atoms_like_it_with_itself": 2, "bond_lengths_ang": {"H": [1.09, 1.09, 1.09], "C": [1.52]}, "height_over_the_clean_face's_outermost_heavy_atom_ang": 2.5, "binding_energy_eV": {"r²SCAN": 290.19, "HSE06": 290.22, "PBEsol": 290.16}, "shifts": [{"from": "free iPrOH's C bonded to 3 H and C (the mean of 2 such atoms, at 290.64 eV in r²SCAN, which lie from 290.56 to 290.73)", "eV": {"r²SCAN": -0.45, "HSE06": -0.43, "PBEsol": -0.51}, "initial-state_part_in_r²SCAN_eV": 0.58, "final-state_part_in_r²SCAN_eV": -1.03}], "in_r²SCAN": {"bader_charge_without_and_with_the_hole_e": [0.03, -1.11], "species'_gain_of_bader_electrons_with_the_hole": 0.09, "correction_for_the_hole's_images_already_included_eV": 2.96}}, {"line": "Hf 4f7/2", "atom": "Hf4", "which_is": "surface Hf bonded to 6 O, and to O of the species", "atoms_like_it_with_itself": 1, "bond_lengths_ang": {"O": [2.07, 2.12, 2.14, 2.14, 2.17, 2.25], "species O": [2.26]}, "height_over_the_clean_face's_outermost_heavy_atom_ang": -1.8, "binding_energy_eV": {"r²SCAN": 21.49, "HSE06": 21.48, "PBEsol": 21.12}, "shifts": [{"from": "the substrate's own line", "eV": {"r²SCAN": 0.16, "HSE06": 0.18, "PBEsol": 0.15}, "initial-state_part_in_r²SCAN_eV": 0.09, "final-state_part_in_r²SCAN_eV": 0.07}], "in_r²SCAN": {"bader_charge_without_and_with_the_hole_e": [2.67, 2.81], "correction_for_the_hole's_images_already_included_eV": 2.32}}], "agreement_of_the_functionals": {"shifts_whose_sign_they_agree_on": 5, "shifts_whose_sign_they_disagree_on": 0, "their_mean_span": "0.09 eV, or 10% of the shifts' mean size"}, "clean_face's_top_atoms'_binding_energies_in_r²SCAN_eV": ["O bonded to H and Hf, 0.0 Å deep: 535.96", "Hf bonded to 7 O, 1.9 Å deep: 21.28", "Hf bonded to 7 O, 2.2 Å deep: 21.59", "O bonded to H and 2 Hf, 0.6 Å deep: 536.22", "O bonded to 3 Hf, 1.3 Å deep: 534.75", "O bonded to 3 Hf, 1.2 Å deep: 535.15", "Hf bonded to 6 O, 1.9 Å deep: 21.52", "O bonded to 4 Hf, 2.8 Å deep: 535.51", "O bonded to 3 Hf, 2.0 Å deep: 534.75", "O bonded to 3 Hf, 1.7 Å deep: 535.11", "O bonded to 3 Hf, 3.2 Å deep: 535.19"], "structure": {"about": "In Å, with z along the outward normal. The atoms with lines are numbered, and the rest of the species and the slab's nearest atoms follow.", "cell_ang": [[11.87, 0.0, 0.0], [-4.945, 11.033, 0.0], [0.0, 0.0, 24.0]], "atoms": ["O1 0.00 0.00 0.00", "C2 0.00 0.99 1.06", "C3 -1.02 0.58 2.10", "Hf4 -0.62 0.21 -2.17", "C 1.40 1.15 1.62", "H 1.73 0.22 2.08", "H 2.10 1.45 0.84", "H 1.40 1.93 2.39", "H -0.30 1.93 0.58", "H -1.99 0.40 1.64", "H -0.71 -0.34 2.59", "H -1.13 1.36 2.86", "H 0.84 -0.55 0.03", "O 2.16 -1.43 -0.34", "O -0.56 -0.02 -4.22", "O 1.42 0.80 -2.24", "O 0.51 -1.61 -2.32", "O -1.87 -1.40 -1.56", "O -1.04 2.29 -1.70", "O -2.67 0.66 -2.98", "H -2.61 2.01 0.19", "H 2.96 -1.42 0.21", "O 1.58 3.39 -1.01", "H 1.43 -3.23 -0.59", "O -3.40 2.03 -0.36", "Hf 2.50 -1.04 -2.36", "H 2.10 4.14 -0.61", "H -4.17 0.46 -0.60", "Hf -2.32 0.79 -5.08", "Hf -3.64 -1.33 -2.60", "Hf -0.77 -3.20 -2.08", "O 4.42 2.35 -1.53", "Hf -3.11 2.62 -2.30", "Hf -0.09 4.16 -2.08", "O 0.92 -3.97 -1.00"]}, "run_times": ["the ground state of a slab in VASP, in PBEsol and then r²SCAN and then HSE06, with its answer to a field (138 atoms): 3,378 s on 16 vCPUs (AMD EPYC).", "a core hole of a slab in VASP, in PBEsol and then r²SCAN and then HSE06, 4 runs (138 atoms): 1,745 to 3,348 s each on 16 vCPUs (AMD EPYC)."]}